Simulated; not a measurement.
{"subject": "Diffusion of one Pt adatom on bare TiC(100)", "series": ["Adatoms on bare TiC(100), in which the adatom changes", "Pt adatoms on bare faces of compounds and semiconductors, in which the substrate changes"], "substrate": "The cell has Ti₃₆C₃₆ and one adatom, in 9.17 × 9.17 Å at 90°, and is 22.0 Å high. The slab was cut from the bulk crystal, with 4 atomic layers. The lowest 2 are held at the bulk's places. Its lattice constants are r²SCAN+rVV10's. The clean slab was relaxed in each semilocal method, also from one random shake, which found nothing lower by over 0.02 eV.", "method": {"r²SCAN+rVV10": "Plane-wave PAW in the DFT code, with a cutoff of 570 eV (the middle of a smooth one), 4 × 4 k-points shifted off Γ, Gaussian smearing of 0.15 eV extrapolated to zero, and a dipole correction. Sites and saddles were run without spin, unless a test of each found a lower magnetic state. Each site and saddle is converged to 0.03 eV/Å on DFT's own forces, and each saddle's DFT curvature along its path is negative or nearly zero, unless a doubt says otherwise. Forces had an SCF tolerance of 1e-6 eV an atom, which is looser than the default. Each energy had the default, and the program's search for lower electronic states.", "rev-vdW-DF2": "Converged in the same way in the same cell, with a cutoff of 420 eV. Its points began at r²SCAN+rVV10's, and it had no search of its own for other sites or paths.", "RPBE": "Converged in the same way in the same cell, with a cutoff of 420 eV. Its points began at r²SCAN+rVV10's, and it had no search of its own for other sites or paths.", "search": "The learned potential PET-MAD-S v1.6.0 and then PET-OMat-S v1.0.0, corrected to this case's 11 r²SCAN+rVV10 points, proposed the structures. From 6 unlike places it found 2 sites and traced 2 paths between sites. Exchange with the surface's atoms isn't covered. Every energy here is DFT's, but which sites a saddle joins, and the stability of each point in other directions, rest on that corrected potential.", "left_out": "The energies have no zero-point or thermal part, and no spin–orbit coupling. The cell is neutral, and the surface has no defects but those named."}, "known_errors": ["Against 87 measured barriers on flat faces, mostly of metals, r²SCAN+rVV10's median error is 26% (0.08 eV), more often too high than too low, which misses our mark of 20%. Between cases that share an adatom or a substrate and differ by over 0.1 eV, it has the right order in 169 of 186 pairs, with a mean error of 47% of the mean difference. The measurements have errors too, and those of different laboratories sometimes differ severalfold. Only 9 of them aren't on metals (Ge(001), Si(001), TiO2(110), graphene), and there the median error is 31% (0.09 eV), or 26% in PBEsol.", "Against 26 measured adsorption energies of metal atoms, nearly all on metals, r²SCAN+rVV10's median error is 26% (0.53 eV; always guessing the measured median gives 15%), and it binds too strongly in 21. That misses our mark of 10%.", "A harder search from other starts, begun on another potential, was made for 19 random cases of this sort (4 slower ones, on the less symmetric faces above all, had not ended, and may do worse). It changed 1 of 18 barriers by over 0.03 eV (+0.12 eV), and 3 more had a value in only one of the searches. Rearranged structures are only met by chance, and it met one over 0.1 eV below the usual search's lowest in 4 of those cases. In one its lowest site was 0.1 eV (3%) lower.", "Thicker or wider slabs of this sort weren't tried with an adatom."], "meanings": "An adsorption energy is from the clean slab and the free atom, and is negative where the atom binds. A barrier for hopping is the highest saddle on the lowest route that was found from the adatom's lowest site to a copy of it, less that site's energy. A structure counts as rearranged, and not as a site, if an atom of the slab has left its place, or if the adatom lies over 2 Å below where it would touch the slab from above (by covalent radii).", "energies_eV": {"barrier for hopping, in the easiest direction": {"r²SCAN+rVV10": 0.461, "rev-vdW-DF2": 0.397, "RPBE": 0.411}, "adsorption energy": {"r²SCAN+rVV10": -4.847, "rev-vdW-DF2": -4.834, "RPBE": -3.934}}, "agreement_between_methods": ["The barrier for hopping spans 0.064 eV among these 3 methods, or 15% of their mean size.", "The adsorption energy spans 0.913 eV among these 3 methods, or 20% of their mean size.", "They agree on the sign of each energy that more than one of them gives."], "rates_per_second": {"about": "At 25, 100, 250 and 400 °C, for crossing one copy of that saddle from the site that its barrier counts from, by transition-state theory with no tunnelling or recrossing. Every method takes r²SCAN+rVV10's prefactors, which treat the adatom alone, on a held slab, as a quantum harmonic oscillator. The prefactors haven't been checked against measurements, and an error of 0.1 eV in a barrier changes a rate 49-fold at 25 °C and 5.6-fold at 400 °C.", "hopping, in the easiest direction": {"prefactor": "4.3e11, 4.3e11, 4.3e11, 4.3e11 (from vibrations of 1.0, 1.0 and 5.6 THz at the site, and 2.7 and 4.6 THz across the saddle)", "r²SCAN+rVV10": "7.0e3, 2.6e5, 1.6e7, 1.5e8", "rev-vdW-DF2": "8.4e4, 1.9e6, 6.5e7, 4.6e8", "RPBE": "4.9e4, 1.2e6, 4.7e7, 3.6e8", "fastest_over_slowest": "12, 7.3, 4.1, 3"}}, "routes_in_r²SCAN+rVV10": {"barrier for hopping, in the easiest direction": "Routes of this height span the whole plane. On the corrected potential one of them has 1 move, of 3.1 Å, and advances by (-3.1, 0.0) Å."}, "sites_and_saddles_in_r²SCAN+rVV10": {"lowest site": {"nearest_neighbours_A": "1 C at 1.91, 4 Ti at 2.91", "height_over_the_clean_slab's_outermost_atom_A": 1.82, "most_displaced_atom_of_the_slab": "C, by 0.09 Å", "adatom's_Bader_charge_e": -0.42, "adatom's_Hirshfeld_moment_muB": 0.0, "change_in_the_work_function_eV": -0.33, "atoms_around_the_adatom_A": "Pt 0.00 0.00 0.00; C 0.00 0.00 -1.91; Ti -1.55 1.55 -1.90; Ti 1.56 1.55 -1.90; Ti -1.55 -1.56 -1.90; Ti 1.56 -1.56 -1.90; C 0.00 3.07 -1.82; C -3.07 0.00 -1.82; C 0.00 -3.07 -1.82; C 3.07 0.00 -1.82; Ti 0.00 0.00 -3.98"}, "saddle of the hop": {"energy_over_the_lowest_site_eV": 0.461, "nearest_neighbours_A": "1 C at 2.08, 1 C at 2.36, 2 Ti at 2.48", "height_over_the_clean_slab's_outermost_atom_A": 1.72, "most_displaced_atom_of_the_slab": "C, by 0.12 Å", "adatom's_Bader_charge_e": -0.24, "adatom's_Hirshfeld_moment_muB": 0.0, "change_in_the_work_function_eV": -0.32, "adatom's_rough_share_of_the_motion_along_the_path": 0.84, "atoms_around_the_adatom_A": "Pt 0.00 0.00 0.00; C -1.32 0.00 -1.60; C 1.74 0.00 -1.59; Ti 0.23 -1.64 -1.85; Ti 0.23 1.64 -1.85; Ti -2.85 -1.55 -1.80; Ti -2.85 1.55 -1.80; C -1.31 -3.08 -1.73; C -1.31 3.08 -1.73; C 1.75 -3.08 -1.73; C 1.75 3.08 -1.73; Ti 3.29 1.54 -1.80; Ti 3.29 -1.54 -1.81; Ti -1.30 0.00 -3.90"}, "other site 1": {"energy_over_the_lowest_site_eV": 0.456, "nearest_neighbours_A": "2 C at 2.17, 2 Ti at 2.47", "height_over_the_clean_slab's_outermost_atom_A": 1.69, "most_displaced_atom_of_the_slab": "C, by 0.15 Å", "adatom's_Bader_charge_e": -0.2, "adatom's_Hirshfeld_moment_muB": 0.0, "change_in_the_work_function_eV": -0.35, "atoms_around_the_adatom_A": "Pt 0.00 0.00 0.00; C -1.52 0.00 -1.54; C 1.53 0.00 -1.54; Ti 0.00 1.65 -1.83; Ti 0.00 -1.65 -1.83; C -1.53 3.08 -1.71; C -1.53 -3.08 -1.71; C 1.53 3.08 -1.71; C 1.53 -3.08 -1.71; Ti -3.07 1.54 -1.78; Ti -3.07 -1.54 -1.78; Ti 3.07 1.54 -1.78; Ti 3.07 -1.54 -1.78; Ti -1.52 0.00 -3.89; Ti 1.52 0.00 -3.89; C 0.00 1.53 -3.89; C 0.00 -1.53 -3.89"}}, "clean_surface": {"work_function_eV": {"r²SCAN+rVV10": 4.51, "rev-vdW-DF2": 4.66, "RPBE": 4.27}, "top_layer's_d_band_centre_from_the_Fermi_level_eV": {"r²SCAN+rVV10": {"Ti": 1.91}}}, "free_atom": {"moment_muB": {"r²SCAN+rVV10": 2.0, "rev-vdW-DF2": 2.0, "RPBE": 2.0}, "has_fractional_occupations_in": ["rev-vdW-DF2"]}, "run_times": ["r²SCAN+rVV10 relaxation of a clean slab (72 atoms): 227 s on 16 vCPUs (AMD EPYC).", "search for sites and paths on the learned potential PET-MAD-S v1.6.0 (73 atoms): 103 s on 8 vCPUs (AMD EPYC).", "r²SCAN+rVV10 single points that steer the search in the DFT code, 2 runs (73 atoms): 20 to 34 s each on one H100.", "search for sites and paths on the learned potential PET-OMat-S v1.0.0, corrected to the DFT points so far, 3 runs (73 atoms): 54 to 143 s each on 8 vCPUs (AMD EPYC, Intel Xeon).", "r²SCAN+rVV10 points that settle a minimum, and its search for lower states, in the DFT code, 2 runs (73 atoms): 39 s each on one H100.", "r²SCAN+rVV10 points that settle a saddle, and its search for lower states, in the DFT code (73 atoms): 57 s on one H100.", "r²SCAN+rVV10 single point of a clean slab, with the search for lower states, in the DFT code (72 atoms): 301 s on 16 vCPUs (AMD EPYC).", "r²SCAN+rVV10 states of a free atom in the DFT code (1 atoms): 323 s on 8 vCPUs (AMD EPYC).", "r²SCAN+rVV10 single points for the adatom's vibrations in the DFT code, 2 runs (73 atoms): 24 to 26 s each on one H100.", "rev-vdW-DF2 relaxation of a clean slab, 2 runs (72 atoms): 14 to 147 s each on 16 vCPUs (AMD EPYC).", "rev-vdW-DF2 single point of a clean slab, with the search for lower states, in the DFT code (72 atoms): 226 s on 16 vCPUs (Intel Xeon).", "rev-vdW-DF2 states of a free atom in the DFT code (1 atoms): 41 s on 8 vCPUs (AMD EPYC).", "rev-vdW-DF2 points that settle a minimum, and its search for lower states, in the DFT code (73 atoms): 34 s on one H100.", "rev-vdW-DF2 points that settle a saddle, and its search for lower states, in the DFT code (73 atoms): 29 s on one H100.", "RPBE relaxation of a clean slab, 2 runs (72 atoms): 15 to 129 s each on 16 vCPUs (AMD EPYC).", "RPBE single point of a clean slab, with the search for lower states, in the DFT code (72 atoms): 181 s on 16 vCPUs (Intel Xeon).", "RPBE states of a free atom in the DFT code (1 atoms): 24 s on 8 vCPUs (AMD EPYC).", "RPBE points that settle a minimum, and its search for lower states, in the DFT code (73 atoms): 29 s on one H100.", "RPBE points that settle a saddle, and its search for lower states, in the DFT code (73 atoms): 64 s on one H100."]}